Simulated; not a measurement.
{"formula": "ZnAlAsSe", "space_group": "R3m", "property": "point defect", "of": {"defect": "Zn vacancy"}, "method": {"name": "r²SCAN supercell at one k-point, searched from several starting structures in PBEsol, corrected for its size, and set against HSE06's band edges", "program": "VASP 6.6.1, with our DFT code for the band edges and the permittivity, and pydefect 0.10.1 for the correction", "known_error": "This sort of defect wasn't checked systematically, but donors' levels deeper than 0.1 eV were 0.4 eV from measured ones on average, and anion vacancies' 0.6 eV, and localised holes were up to 0.8 eV too deep; formation energies were 0.5 eV off for Schottky and Frenkel pairs, nearly all in halides, and a like calculation of neutral oxygen vacancies was 0.8 eV off."}, "notes": ["At a charge of 0 or above, the vacancy's holes can bond the anions around it in many ways. So further starting structures brought those anions together, or moved one towards the empty site. The most promising new structures, if any, were also relaxed in r²SCAN, and count where it finds them clearly lower. A still lower one isn't ruled out.", "The remaining notes are on the crystal's structure and ground state.", "The gap in r²SCAN is typically 20 to 30% too narrow, by our tests."], "caution": "Some of these results are doubtful; see the notes after them.", "structure": {"cell": {"a": 4.011, "c": 19.629}, "sites": [["Zn", "3a", 0, 0, 0], ["Al", "3a", 0, 0, 0.496], ["As", "3a", 0, 0, 0.1234], ["Se", "3a", 0, 0, 0.6205]], "relaxed_in": "r²SCAN", "starting_structure": "a calculated one, made by putting other elements into a structure from the Materials Project or the Crystallography Open Database and relaxing it with the learned potential PET-OMat"}, "values": {"host_band_gap_eV": 2.42, "stable_charges": [0, -1, -2], "further_charges_may_be_stable": true, "transition_levels": [{"charges": "0/-1", "above_valence_band_eV": null, "below_conduction_band_eV": null}, {"charges": "-1/-2", "above_valence_band_eV": 1.3, "below_conduction_band_eV": 1.12, "kind": "hole localised at the defect"}], "formation_energy_with_fermi_level_at_valence_band_top_eV": {"0": null, "-1": 2.41, "-2": 3.71}, "formation_energy_with_fermi_level_in_mid_gap_eV": 1.2, "growth_for_these_energies": {"favours_the_defect": "most", "chemical_potentials_from_elements_at_0_K_eV": {"Zn": -0.79}, "in_equilibrium_with": ["elemental As", "solid AlAs from the Materials Project", "solid ZnSe from the Materials Project", "solid ZnAl₂Se₄ from the Materials Project"]}, "opposite_growth": {"chemical_potentials_from_elements_at_0_K_eV": {"Zn": 0.0}, "in_equilibrium_with": ["elemental Zn"], "adds_to_formation_energy_eV": 0.79}, "unpaired_electrons": {"-1": 1, "-2": 0}, "capture_of_a_carrier": {"charge_before": -1, "captures": "electron", "zero_phonon_line_eV": 1.12, "relaxation_energy_eV": 0.5, "mean_phonon_energy_meV": 28, "huang_rhys_factor": 17.9, "classical_barrier_to_nonradiative_capture_eV": 0.19, "emission_peak_if_radiative_eV": 0.61, "emission_width_at_300_K_eV": 0.4}}, "ground_state": {"method": "r²SCAN", "program": "our DFT code", "energy_above_hull_meV_per_atom": 1, "magnetic_order": "none"}, "notes_on_the_results": {"notes": ["Charges from +4 to −2 were calculated, in a supercell of 48 atoms whose images lie 10.6 Å apart. There, at one mean-value k-point, away from Γ, VASP relaxed 19 defect structures with PBEsol, and then, with r²SCAN, the best at each charge that the defect held. A relaxation stops, often at its first step in the second functional, once it is predicted to gain under 4 meV more in the first or 8 meV in the second, and that gain is counted. One that runs out of steps may have up to 50 meV left. The size correction (after Kumagai and Oba) uses a static permittivity of 10.0.", "Aligned by the mean electrostatic potential, HSE06's valence-band top lies 0.25 eV below r²SCAN's, and its conduction-band bottom 0.17 eV above r²SCAN's, whose gap is 2.00 eV with the supercell's settings. Unless it is said below, a deep level stays put while those edges move, so its depth changes by that edge's shift.", "The level (0/−1) isn't given: a further hole may well be held like the one before it, but this method can't show how deeply. At the level (−1/−2) the hole is localised on a single As (one with 3 Al neighbours). Its energy is taken from the orbital that it empties, in the distorted cell with that orbital filled, since r²SCAN would spread it out, and moves with the valence-band top from r²SCAN to HSE06. It isn't known whether the defect can turn positive.", "At a charge of −2, its nearest As (at first 2.42 Å away) moves about 0.15 Å inwards, and its 3 nearest Se (at first 2.49 Å away) move about 0.05 Å inwards. At a charge of −1 the defect has the localised hole. 63% of its orbital is on one As. The As's 3 bonds to Al, of 2.40 Å, lengthen by 0.04 Å. The As moves 0.32 Å relative to those neighbours.", "These energies put the crystal 1 meV per atom above its competing phases of other formulas, which is within the functional's error, so it is taken as level with them, which narrows the chemical potentials' range or fixes them.", "At a charge of −1 the defect can capture an electron from the conduction-band bottom, which frees 1.12 eV. The atoms then move, by 3.5 amu^½ Å in mass-weighted distance, and give 0.50 eV to phonons, so the emission peaks at 0.61 eV. Of that relaxation, 0.10 eV is the correction for the cell's size, mostly for the ions' polarisation beyond it. The motion and its forces are only those within the cell. By the forces that set off that motion, the phonons' mean energy is 28 meV, and so the Huang–Rhys factor is 18. That makes the band 0.28 eV wide at half its height in the cold, and 0.40 eV at 300 K. The two states' parabolas cross 0.19 eV up, which is the classical barrier to capture without light. Any error in HSE06's gap passes into these energies. Stiff modes rule the phonons' mean energy, so the Huang–Rhys factor is a lower bound. In our tests in GaN, this method's emission peaks were 0.15 to 0.9 eV too low.", "With the Fermi level at the valence-band top, Al on Zn's site and a distant vacancy of Al together cost 1.4 eV less, so there this vacancy may turn into such a pair.", "These numbers aren't settled, and are only for information. With the Fermi level at the valence-band top, the formation energy came out at 2.33 eV or less at a charge of 0. A bound isn't a run's energy, but that of the next charge with a weakly bound carrier added.", "With the Fermi level at the valence-band top, the formation energy is 3.44 eV at a charge of +2. By these runs that charge is never stable, and in a larger cell the defect may not keep it.", "With the Fermi level less than 0.56 eV below the conduction-band bottom its energy is below zero, so it would form until it had pushed the Fermi level back.", "HSE06 often makes so wide a gap too narrow, by a few tenths of an eV or, in the widest, by over 2 eV, so levels may lie further from one edge or both than is given, and one just inside the true gap may be missed. The edges' error also passes into the formation energies of charged states, and of those with a shallow or localised carrier."]}, "run_times": {"this_property": ["Our DFT code, r²SCAN single point (4 atoms, 108 k-points): 3 s on 4 vCPUs (AMD EPYC 9R45).", "Our DFT code, HSE06 single point (4 atoms, 108 k-points): 9 s on 16 vCPUs (AMD EPYC).", "Our DFT code, r²SCAN single point with band energies (4 atoms, 196 k-points, bands at 4 k-points): 8 s on 4 vCPUs (AMD EPYC).", "Our DFT code, r²SCAN DFPT Γ-point phonons, permittivity and Born charges with their ground state (4 atoms, 196 k-points, further k-points of its own for the field's response): 57 s on 4 vCPUs (Intel Xeon 6975P-C).", "pydefect, finite-size charge corrections, 24 runs: 2 to 3 s each on 4 vCPUs (AMD EPYC), summing to 57 s.", "Its runs, timed or not, include those on the perfect crystal, and any on an element, but not those behind its hull of competing phases."]}}